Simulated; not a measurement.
{"material": "amorphous Zr₈₈Ti₁₂ oxide", "family": "amorphous high-κ oxides", "design": {"base": "Zr", "second": "Ti", "second_percent": 12, "third": null, "third_percent": 0, "fourth": null, "fourth_percent": 0, "nitrogen": 0}, "nominal_atomic_percent": {"O": 66.67, "Ti": 4.0, "Zr": 29.33}, "method": "One cell of this glass, which learned potentials quenched from the melt and DFT then relaxed. One cell's values scatter about the glass's. Springs kept the hot anions from pairing. So fast a quench leaves more disorder than a real glass has, and the composition may really crystallise or unmix. VASP then calculated the cells in r²SCAN+rVV10 at one k-point, without spin. A cell counts as relaxed if no force is over 0.15 eV/Å. A learned potential proposes how the ions follow a strain or a field, and directions in which it slides are pinned. That can leave one cell's modulus a fifth too high. The moduli are Voigt's averages, an upper bound. Neighbours are counted within 1.32 times the cation's usual distance to its three nearest anions, and their means are over the cations. The mean bond length averages each kind of bond's median. The formation energy is from the elements' crystals and molecules, whose runs had their own cutoff and k-meshes, with no correction. The electrons' responses are plain r²SCAN's. The spectrum is of independent electrons on a finer mesh, with the empty bands raised by HSE06's shift. Tauc's line is fitted where α is 30,000 to 200,000 per cm, and no gap is given where it ends well below the cells' lowest transitions. The index is at 633 nm, from ε∞ in a finite field, with that spectrum's dispersion.", "check_against_measurements": {"summary": "Against measurements on dense films and bulk glasses of oxides and oxynitrides, this method's mean error, and its root-mean-square error in a change, were: density 1% low and 5% (45 cases); Young's modulus 18% low and 21% (29 cases); index 1% high and 3% (34 cases); dielectric constant κ 3% low and 37% (76 cases); Tauc gap 13% low and 23% (31 cases, and 1 with no value). Over amorphous materials of all sorts, they were 1% high and 2% for 50 bond lengths, and 1% high and 13% for 53 coordination numbers. No formation energy or thermal conductivity was compared.", "properties": {"density": {"bar": "met", "least_change_taken_as_resolved": "12%"}, "Young's modulus": {"bar": "missed, with an error in a change of 21% (23% among films), against a bar of 11% and 64% for predicting no change", "least_change_taken_as_resolved": "26%"}, "refractive index": {"bar": "missed, with an error in a change of 4.1% among films, against a bar of 3.5% and 19% for predicting no change", "least_change_taken_as_resolved": "7%"}, "dielectric constant κ": {"bar": "missed, with an error in a change of 37% (45% among films), against a bar of 15% and 90% for predicting no change", "least_change_taken_as_resolved": "57%"}, "Tauc gap": {"bar": "missed, with an error in a change of 23%, against a bar of 9% and 39% for predicting no change", "least_change_taken_as_resolved": "26%"}, "mean bond length": {"bar": "missed, with an error in a change of 2.7% among films, against a bar of 2% and 22% for predicting no change", "least_change_taken_as_resolved": "4%"}, "mean coordination number": {"bar": "missed, with an error in a change of 13% (15% among films), against a bar of 10% and 69% for predicting no change", "least_change_taken_as_resolved": "17%"}}}, "known_limit": "In the comparison with measurements, five of nine films with much La or Zr had a calculated κ of 1.6 to 1.8 times the measured one, though two of LaLuO₃ had a third too little. So a rise in κ that comes from adding either may not be real.", "atoms_in_the_cell": {"O": 66, "Ti": 4, "Zr": 29}, "density_g_per_cm3": 5.424, "youngs_modulus_gpa": 163.106, "mean_coordination": 6.606, "mean_bond_length_angstrom": 2.117, "formation_energy_ev_per_atom": -3.623, "static_dielectric_constant": 26.178, "refractive_index": 2.244, "tauc_gap_ev": 4.507, "bulk_modulus_gpa": 155.831, "shear_modulus_gpa": 61.524, "electronic_dielectric_constant": 4.845, "hse06_gap_between_levels_at_gamma_ev": 4.693, "failures": [], "structure_from_the_learned_potential": {"cubic_cell_side_angstrom": 10.6, "positions_angstrom": {"O": [[1.465, 3.375, 9.728], [0.243, 0.728, 10.498], [1.798, 8.094, 5.591], [7.171, 0.753, 10.139], [2.91, 0.505, 10.466], [4.829, 3.632, 3.323], [4.456, 6.005, 1.372], [1.538, 0.058, 4.839], [7.529, 2.189, 4.219], [6.199, 10.317, 4.635], [2.246, 2.664, 7.403], [5.854, 6.131, 3.582], [2.91, 8.534, 8.006], [9.55, 4.276, 3.613], [6.59, 2.619, 1.584], [5.208, 1.137, 8.845], [4.418, 8.454, 5.715], [10.229, 2.272, 8.436], [4.996, 3.201, 5.753], [4.148, 0.798, 5.756], [7.648, 9.427, 6.812], [3.164, 0.408, 8.001], [9.104, 4.576, 7.428], [0.462, 5.676, 8.74], [8.633, 0.946, 1.521], [3.1, 6.04, 8.227], [2.922, 8.402, 0.071], [3.898, 8.415, 2.732], [0.91, 0.028, 7.455], [5.871, 6.341, 8.79], [9.294, 7.144, 2.794], [1.249, 5.412, 6.29], [3.367, 5.372, 4.76], [8.123, 6.87, 7.789], [4.172, 3.418, 0.799], [8.939, 0.02, 8.64], [5.184, 6.123, 6.323], [2.474, 5.761, 10.58], [7.61, 3.1, 9.245], [5.108, 9.958, 0.662], [1.432, 6.547, 3.315], [4.244, 1.051, 2.868], [0.592, 6.967, 0.563], [9.701, 3.236, 0.752], [7.062, 9.03, 2.813], [10.465, 3.108, 5.806], [7.254, 7.678, 5.08], [7.285, 4.622, 5.369], [6.952, 1.791, 6.809], [1.847, 1.166, 2.033], [0.06, 8.196, 8.242], [7.338, 7.977, 0.176], [1.511, 4.308, 2.061], [9.058, 5.589, 10.39], [7.52, 4.819, 2.31], [10.202, 1.684, 3.313], [5.71, 9.176, 8.36], [9.72, 9.67, 3.505], [4.708, 3.62, 8.763], [1.426, 9.103, 2.303], [6.228, 4.681, 0.028], [1.888, 2.91, 4.269], [9.426, 0.634, 5.792], [9.405, 9.332, 0.803], [9.941, 6.289, 5.018], [9.785, 8.578, 5.843]], "Ti": [[0.462, 1.524, 4.854], [9.932, 9.851, 7.302], [5.664, 4.647, 1.921], [5.127, 4.882, 4.937]], "Zr": [[2.599, 7.023, 1.689], [6.372, 7.645, 7.164], [4.346, 5.302, 9.812], [1.714, 7.316, 9.25], [7.224, 9.775, 0.95], [8.095, 5.904, 3.956], [7.644, 5.185, 9.088], [1.538, 1.327, 9.084], [5.847, 2.537, 10.307], [8.343, 3.002, 6.003], [2.917, 2.816, 2.424], [9.971, 6.644, 7.026], [5.515, 8.269, 3.924], [6.968, 0.248, 8.072], [9.151, 7.389, 0.849], [8.155, 9.72, 4.795], [3.252, 10.23, 1.755], [0.639, 3.892, 7.696], [10.574, 0.103, 1.897], [4.063, 9.75, 9.409], [4.19, 2.207, 7.337], [0.509, 4.713, 0.269], [5.486, 1.604, 4.39], [2.778, 9.903, 6.274], [8.483, 2.859, 2.449], [0.357, 8.136, 4.075], [3.121, 6.671, 6.302], [9.074, 1.704, 10.05], [0.845, 4.719, 4.255]]}}, "structure_relaxed_by_dft": {"cubic_cell_side_angstrom": 10.603, "positions_angstrom": {"O": [[1.458, 3.382, 9.716], [0.246, 0.731, 10.503], [1.801, 8.093, 5.585], [7.175, 0.755, 10.147], [2.898, 0.494, 10.47], [4.843, 3.648, 3.312], [4.462, 5.997, 1.363], [1.534, 0.053, 4.836], [7.537, 2.182, 4.221], [6.191, 10.309, 4.654], [2.25, 2.669, 7.389], [5.863, 6.134, 3.584], [2.888, 8.551, 8.015], [9.562, 4.285, 3.596], [6.594, 2.626, 1.589], [5.205, 1.122, 8.851], [4.408, 8.466, 5.722], [10.228, 2.275, 8.429], [4.983, 3.204, 5.743], [4.147, 0.793, 5.759], [7.669, 9.426, 6.823], [3.157, 0.418, 8.003], [9.113, 4.573, 7.423], [0.46, 5.687, 8.743], [8.638, 0.951, 1.52], [3.112, 6.056, 8.237], [2.931, 8.402, 0.077], [3.914, 8.4, 2.724], [0.895, 0.044, 7.445], [5.878, 6.322, 8.776], [9.277, 7.166, 2.803], [1.254, 5.417, 6.294], [3.355, 5.367, 4.759], [8.135, 6.865, 7.791], [4.167, 3.406, 0.788], [8.934, 0.036, 8.635], [5.18, 6.132, 6.309], [2.465, 5.764, 10.582], [7.611, 3.092, 9.24], [5.109, 9.979, 0.663], [1.424, 6.548, 3.322], [4.246, 1.051, 2.877], [0.592, 6.974, 0.576], [9.71, 3.237, 0.751], [7.069, 9.05, 2.825], [10.476, 3.114, 5.797], [7.254, 7.681, 5.085], [7.29, 4.598, 5.359], [6.922, 1.778, 6.798], [1.848, 1.162, 2.038], [0.059, 8.207, 8.246], [7.331, 7.971, 0.186], [1.527, 4.316, 2.063], [9.061, 5.584, 10.398], [7.535, 4.836, 2.294], [10.211, 1.691, 3.316], [5.715, 9.169, 8.372], [9.725, 9.685, 3.508], [4.711, 3.613, 8.759], [1.436, 9.095, 2.307], [6.231, 4.674, 0.026], [1.889, 2.909, 4.26], [9.414, 0.654, 5.79], [9.402, 9.336, 0.801], [9.947, 6.287, 5.022], [9.791, 8.587, 5.842]], "Ti": [[0.462, 1.524, 4.86], [9.93, 9.842, 7.312], [5.686, 4.666, 1.915], [5.124, 4.879, 4.927]], "Zr": [[2.594, 7.022, 1.699], [6.383, 7.64, 7.171], [4.341, 5.293, 9.812], [1.715, 7.326, 9.266], [7.215, 9.774, 0.958], [8.099, 5.905, 3.963], [7.65, 5.177, 9.09], [1.535, 1.33, 9.082], [5.841, 2.528, 10.321], [8.35, 2.983, 6.033], [2.931, 2.814, 2.424], [9.983, 6.642, 7.027], [5.515, 8.276, 3.935], [6.961, 0.237, 8.083], [9.15, 7.39, 0.853], [8.158, 9.731, 4.798], [3.254, 10.226, 1.757], [0.647, 3.894, 7.696], [10.577, 0.107, 1.895], [4.056, 9.753, 9.412], [4.197, 2.205, 7.341], [0.51, 4.718, 0.273], [5.498, 1.593, 4.398], [2.78, 9.904, 6.275], [8.49, 2.862, 2.454], [0.359, 8.147, 4.077], [3.118, 6.667, 6.302], [9.071, 1.71, 10.051], [0.851, 4.722, 4.256]]}}, "run_times": ["melt and quench on the learned potential PET-MAD-S 1.6 (with VASP's single points, to correct its pressure), 6 runs (99 atoms): 3,525 to 5,193 s each on 4 vCPUs (Intel Xeon).", "r²SCAN+rVV10 relaxation in VASP, 6 runs (99 atoms): 268 to 583 s each on 16 vCPUs (AMD EPYC, Intel Xeon).", "r²SCAN response to a field in VASP, 4 runs (99 atoms): 1,448 to 2,965 s each on 16 vCPUs (AMD EPYC).", "r²SCAN+rVV10 force constants in VASP, 4 runs (99 atoms): 513 to 1,031 s each on 16 vCPUs (AMD EPYC, Intel Xeon).", "r²SCAN+rVV10 elastic constants in VASP, 6 runs (99 atoms): 944 to 2,569 s each on 16 vCPUs (AMD EPYC, Intel Xeon).", "HSE06 levels in VASP, 4 runs (99 atoms): 163 to 235 s each on 16 vCPUs (AMD EPYC, Intel Xeon).", "r²SCAN optical spectrum in VASP, 4 runs (99 atoms): 522 to 876 s each on 16 vCPUs (AMD EPYC, Intel Xeon)."]}